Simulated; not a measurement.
{"film": "amorphous La₂Hf₂O₇", "guest": "Na", "charge": "0", "method": "Plane-wave PAW DFT in our DFT code, at Γ, in fixed periodic cells with one added atom of the guest. Many starts were proposed by a learned potential, and r²SCAN found every structure here, with a cutoff of 330 eV, coarse grids and a held total spin. Energies are single points at those structures, with a free spin and the program's search for lower electronic states, in r²SCAN, r²SCAN+rVV10 and PBEsol at 570 eV, and in HSE06 and DD-PBE0 at 510 eV. (The cutoffs are smooth, and the program's warnings quote their upper ends, 10% higher.) Another method may prefer another site, spin or path than r²SCAN's. DD-PBE0 is PBE0 with 1/ε∞ of exact exchange, here 0.24. A full shell with a wide gap was tested for a magnetic state only in r²SCAN. There is no spin–orbit coupling, and no thermal or zero-point term. A cell's highest filled and lowest empty Kohn–Sham levels are given where they lie at the guest, shifted for its images, which can put them outside the gap.", "cells": "The film is modelled by 6 periodic cells, with no surface, which were chosen from 8 for a low energy and a wide gap. First the learned potential PET-MAD-S 1.6 quenched them from the melt at a median rate of about 80 K/ps, with springs to keep hot anions from pairing. r²SCAN, in an earlier build of our DFT code, then aged each by keeping whichever of over 100 local disturbances lowered it, and r²SCAN+rVV10 relaxed it to zero stress. This record uses 2 of them.", "check_against_measurements": "This film and charge haven't been checked. In the method's main check, which it missed, singly charged ions' barriers in SiO₂ and As₂Se₃ were about a quarter too low. Six looser comparisons were from 56% too low to 31% too high, and four disputed or doubtful measurements were missed by factors of 2 to 9.", "known_errors": "Cells' barriers scatter by a median 21% of their mean. A missed chain leaves a barrier too high, and a missed site too low. Searched twice as hard from another seed, 11 barriers under 2.8 eV moved by a mean of 7% (37% at worst). Higher ones are usually too high: 11 moved by a mean of 12% (39% at worst), mostly downwards. The RPA, at r²SCAN's structures, differed from 113 full shells' barriers by a mean of 4%, and VASP's r²SCAN from 14 barriers by 1%. In cells four times as large, 9 barriers at charge +1 moved by a mean of 1.4%, and 3 other saddles weren't found again. Real films have rarer and deeper traps, and other defects, than a few small cells do.", "film_alone": {"atoms_in_a_cell": {"Hf": 20, "La": 20, "O": 70}, "density_g_per_cm3": 7.73, "r²SCAN_permittivity_at_Γ_as_a_median_of_three_cells": {"static": 21.91, "optical": 4.13}, "gap_at_Γ_eV": {"r²SCAN": 4.1, "r²SCAN+rVV10": 4.03, "PBEsol": 3.6, "HSE06": 5.19, "DD-PBE0": 5.84}}, "definitions": "A cell's barrier is the highest top on the lowest chain of hops found that takes the guest from its lowest site to a site at least 10 Å away, and counts from the lowest site. The search, in r²SCAN, pulled the guest from the low sites in many directions, ran elastic bands between some of them, converged the saddles that mattered, and relaxed to both sides of each. The other methods were run only at the first site and r²SCAN's one or two highest tops, so they can miss their own highest. It's that atom's own barrier, with no field and no other defect. The charge is the whole cell's, and the barrier has no correction for its images. The film's strain energy is that of its atoms as they stand, with the guest taken away, over the untouched film. Its lasting change compares the last site with the first, each emptied and relaxed. Two of the film's atoms count as bonded up to 0.33 Å over their covalent radii's sum, unless both are Si, Ge, B or P and they share two or more N, O or C neighbours. A bond is listed as broken or made only if their distance also changes by over 0.5 Å, and a metal's contacts with metals, Si or Ge aren't listed.", "mean_barrier_eV": {"r²SCAN+rVV10": 2.18, "PBEsol": 1.92, "HSE06": 2.14, "DD-PBE0": 2.16}, "methods_spread_percent_of_r²SCAN's": 12, "methods_agree_on_the_cells'_order": true, "rates": {"about": "log₁₀ of the rate a second of such a move, from each method's mean barrier, with an assumed prefactor of 10¹³ a second, no field, and the film and the charge unchanged. An error of 0.2 eV is 1.5 powers of ten at 400 °C.", "100 °C": {"r²SCAN": -16.3, "r²SCAN+rVV10": -16.4, "PBEsol": -12.9, "HSE06": -15.9, "DD-PBE0": -16.2, "r²SCAN's_slowest_and_fastest_cells": [-21.1, -11.5]}, "400 °C": {"r²SCAN": -3.2, "r²SCAN+rVV10": -3.3, "PBEsol": -1.4, "HSE06": -3.0, "DD-PBE0": -3.2, "r²SCAN's_slowest_and_fastest_cells": [-5.9, -0.6]}}, "by_cell": {"cell 1": {"search": "381 pulls and 21 bands met 82 sites and 34 converged saddles, in 13,879 force calls, of which the last 3,833 gained little or nothing. It had gone on from a lower site that was found after it first ended.", "barrier_eV": {"r²SCAN": 1.82, "r²SCAN+rVV10": 1.83, "PBEsol": 1.42, "HSE06": 1.72, "DD-PBE0": 1.75}, "r²SCAN": {"lowest_site": {"film's_bonds_changed": {"broken": {"Hf–O": 1, "La–O": 6}, "made": {"Hf–O": 1, "La–O": 6}}, "neighbours_Å": "O 2.29, O 2.33, O 2.34, O 2.39, O 2.58, O 2.78, La 3.06, La 3.35", "guest's_Bader_charge_e": 0.86, "cell's_moment_μB": 1.0, "guest's_Hirshfeld_moment_μB": 0.01, "film's_strain_energy_eV": 1.6, "atoms_within_3.6_Å_of_the_guest_xyz": "O 0.46 1.97 -1.08; O 0.96 0.32 2.10; O -1.73 -0.04 -1.58; O -1.77 1.31 0.93; O 2.55 0.06 -0.38; O -1.87 -1.94 0.69; Hf -2.91 -0.28 -0.06; La 0.67 2.68 1.32; Hf 2.81 -0.25 1.63; La 0.52 -3.10 -1.14; Hf 2.39 1.80 -1.55; La -0.91 1.46 -3.05"}, "highest_top": {"distance_from_the_lowest_site_Å": 10.6, "film's_bonds_changed_since_then": {"broken": {"Hf–O": 1, "La–O": 6}, "made": {"Hf–O": 1, "La–O": 8}}, "neighbours_Å": "O 2.09, O 2.23, O 2.30, La 2.71, O 2.73, O 2.76, O 2.77", "guest's_Bader_charge_e": 0.85, "cell's_moment_μB": 1.0, "film's_strain_energy_eV": 2.11, "atoms_within_3.6_Å_of_the_guest_xyz": "O -1.04 1.80 0.22; O 1.13 -1.90 0.27; O -1.78 -0.78 1.23; La 2.11 -0.56 -1.61; O 0.84 -0.30 2.58; Hf -0.15 -2.10 1.76; O 0.60 1.46 -2.27; O -2.14 0.22 -1.74; Hf -1.18 2.07 -1.86; Hf -2.93 0.75 0.27; O 3.12 0.36 0.35; La -0.23 2.21 2.37"}, "hops": [{"top_eV": 0.79, "top_is": "a site with next to no barrier beside it", "neighbours_at_the_top_Å": "O 2.29, O 2.31, O 2.32, O 2.38, La 3.09, La 3.19", "next_site_eV": 0.61, "neighbours_there_Å": "O 2.25, O 2.33, O 2.34, O 2.40, La 3.07", "guest_moves_Å": 3.0, "film's_largest_move_Å": 1.1, "lesser_sites_passed": 2}, {"top_eV": 1.41, "neighbours_at_the_top_Å": "O 2.06, O 2.12, O 2.27, O 2.63, La 2.82", "next_site_eV": 0.65, "guest_moves_Å": 3.8, "film's_largest_move_Å": 1.4, "lesser_sites_passed": 1}, {"top_eV": 1.27, "neighbours_at_the_top_Å": "O 2.04, O 2.09, O 2.20, O 2.79, La 2.80", "next_site_eV": 0.64, "neighbours_there_Å": "O 2.13, O 2.21, O 2.34, O 2.34, O 2.39, La 2.89, La 2.95, La 2.99", "guest_moves_Å": 2.7, "film's_largest_move_Å": 1.1, "lesser_sites_passed": 1}, {"top_eV": 0.98, "neighbours_at_the_top_Å": "O 2.14, O 2.34, O 2.70, O 2.75, La 2.88", "next_site_eV": 0.28, "neighbours_there_Å": "O 2.25, O 2.38, O 2.39, O 2.42, O 2.76", "guest_moves_Å": 2.5, "film's_largest_move_Å": 1.2, "lesser_sites_passed": 1}, {"top_eV": 1.82, "neighbours_at_the_top_Å": "O 2.09, O 2.23, O 2.30, La 2.71, O 2.73, O 2.76, O 2.77", "next_site_eV": 0.42, "neighbours_there_Å": "O 2.19, O 2.27, O 2.32, O 2.37, O 2.57, O 2.79, La 3.00", "guest_moves_Å": 4.6, "film's_largest_move_Å": 0.3}], "film's_bonds_changed_at_the_end": {"broken": {"Hf–O": 1, "La–O": 6}, "made": {"Hf–O": 1, "La–O": 8}}, "lasting_change_in_the_film_eV": -0.07}}, "cell 2": {"search": "4 paths that a learned potential proposed, 185 pulls and 12 bands met 62 sites and 19 converged saddles, in 7,028 force calls, of which the last 3,774 gained little or nothing.", "barrier_eV": {"PBEsol": 2.42, "HSE06": 2.56, "DD-PBE0": 2.57}, "r²SCAN": {"lowest_site": {"film's_bonds_changed": {"broken": {"La–O": 3}, "made": {"La–O": 1}}, "neighbours_Å": "O 2.19, O 2.25, O 2.34, O 2.34, O 2.86, La 3.24", "guest's_Bader_charge_e": 0.86, "cell's_moment_μB": 1.0, "film's_strain_energy_eV": 1.73}, "highest_top": {"distance_from_the_lowest_site_Å": 3.2, "film's_bonds_changed_since_then": {"broken": {"La–O": 1}, "made": {"La–O": 2}}, "guest's_Bader_charge_e": 0.83, "cell's_moment_μB": 1.0, "film's_strain_energy_eV": 2.72, "atoms_within_3.6_Å_of_the_guest_xyz": "O -1.67 -1.23 -0.14; O 1.86 -0.68 0.91; O 1.38 0.66 -1.58; O -0.89 1.42 1.65; O -1.64 1.75 -0.77; La 0.85 2.49 0.01; Hf -2.64 0.53 0.51; La 0.31 -2.77 0.24; Hf 2.95 -0.31 -0.72; O -0.03 -2.33 -2.26; O -0.37 -2.31 2.51; La 0.31 -0.19 -3.44"}, "hops": [{"next_site_eV": 1.05, "guest_moves_Å": 3.6, "film's_largest_move_Å": 2.7, "lesser_sites_passed": 1}, {"top_eV": 1.5, "neighbours_at_the_top_Å": "O 2.08, O 2.21, O 2.40, O 2.56, O 2.62, La 3.03, La 3.05", "next_site_eV": 0.61, "neighbours_there_Å": "O 2.06, O 2.24, O 2.32, O 2.40, O 2.57, O 2.64, Hf 2.72", "guest_moves_Å": 3.9, "film's_largest_move_Å": 2.0, "lesser_sites_passed": 2}, {"top_eV": 1.33, "neighbours_at_the_top_Å": "O 2.14, O 2.14, O 2.16, O 2.20", "next_site_eV": 1.11, "guest_moves_Å": 3.3, "film's_largest_move_Å": 0.5}, {"top_eV": 1.94, "top_is": "a site with next to no barrier beside it", "neighbours_at_the_top_Å": "O 2.20, O 2.34, O 2.37, O 2.48, O 2.53, O 2.58, La 2.79, La 2.94", "next_site_eV": 1.94, "neighbours_there_Å": "O 2.20, O 2.34, O 2.37, O 2.48, O 2.53, O 2.58, La 2.79, La 2.94", "guest_moves_Å": 1.6, "film's_largest_move_Å": 0.3}], "film's_bonds_changed_at_the_end": {"broken": {"La–O": 1}, "made": {"La–O": 3}}, "lasting_change_in_the_film_eV": 0.0}}}, "doubts": ["Some of these results are doubtful; see the notes after them."], "notes_on_the_results": {"doubts": ["At the lowest site in cell 1, in r²SCAN, r²SCAN+rVV10, PBEsol, HSE06 and DD-PBE0, an electron lies in the film, away from the guest.", "At the highest top in cell 1, in r²SCAN, r²SCAN+rVV10, PBEsol, HSE06 and DD-PBE0, an electron lies in the film, away from the guest.", "In cell 1 a clearly lower chain goes 9.5 Å, so the barrier depends much on the distance that is asked.", "At the lowest site in cell 2, in r²SCAN, r²SCAN+rVV10, PBEsol, HSE06 and DD-PBE0, an electron lies in the film, away from the guest.", "At the highest top in cell 2, in r²SCAN, r²SCAN+rVV10, PBEsol, HSE06 and DD-PBE0, an electron lies in the film, away from the guest."]}, "run_times": ["further relaxations at one charge, in r²SCAN at the searches' cutoff, in our DFT code, 2 runs (111 atoms): 120 to 127 s each on one H100.", "a stretch of the search for hops, in r²SCAN at the searches' cutoff, in our DFT code, 4 runs (111 atoms): 705 to 1,844 s each on one H100.", "bands that could complete a lower chain, in r²SCAN at the searches' cutoff, in our DFT code, 3 runs (111 atoms): 35 to 62 s each on one H100.", "relaxations of the film with the guest taken out, in r²SCAN at the searches' cutoff, in our DFT code, 3 runs (110 atoms): 332 to 531 s each on 4 vCPUs (AMD EPYC 9755).", "single points in r²SCAN, with the search for lower states, in our DFT code, 8 runs (110 to 111 atoms): 179 to 1,257 s each on 8 vCPUs (AMD EPYC 9755).", "single points in r²SCAN, then r²SCAN+rVV10, then PBEsol, with the search for lower states, in our DFT code, 4 runs (111 atoms): 378 to 555 s each on 8 vCPUs (AMD EPYC 9755).", "single points in HSE06, then DD-PBE0, with the search for lower states, in our DFT code, 4 runs (111 atoms): 37 to 46 s each on one H100.", "searches for saddles and their ends with a learned potential, and not DFT, 2 runs (111 atoms): 214 to 321 s each on one shared H100.", "saddles from proposed paths, in r²SCAN at the searches' cutoff, in our DFT code (111 atoms): 104 s on one H100."]}